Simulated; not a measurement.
{"formula": "SnO", "space_group": "Cmce", "property": "pair of antisites", "of": {"defect": "O and Sn on each other's sites", "charge": 0}, "method": {"name": "r²SCAN+rVV10 supercell, relaxed in a fixed cell", "program": "dft", "known_error": "It wasn't checked against measurement; in seven tests a larger cell changed it by up to 0.34 eV, and may change it by more where the two atoms aren't neighbours or leave their sites."}, "notes": ["Only the neutral defect was calculated, though in a crystal with a gap a charged one may cost less.", "The values leave out spin–orbit coupling.", "The remaining notes are on the crystal's structure and ground state.", "The gap in r²SCAN+rVV10 is typically 20 to 30% too narrow, by our tests."], "caution": "The crystal's structure or ground state is in some doubt; see the notes after the results.", "structure": {"cell": {"a": 4.509, "b": 5.162, "c": 12.143}, "sites": [["Sn", "8f", 0, 0.1799, 0.1142], ["O", "8f", 0, 0.221, 0.9392]], "relaxed_in": "r²SCAN+rVV10", "starting_structure": "a calculated one from the Materials Project"}, "values": {"energy_to_exchange_two_nearby_atoms_eV": null}, "ground_state": {"method": "r²SCAN+rVV10", "program": "dft", "energy_above_hull_meV_per_atom": 191, "magnetic_order": "none"}, "notes_on_the_results": {"notes": ["Its energy isn't settled. Of the 26 atoms over 5.0 Å away, it moves 7 by more than the 0.5 Å that is allowed. The largest such move is O's 0.99 Å, so the supercell may be too small for it, or the crystal unstable. The crystal itself has a lower form, into which the defect lets it relax. With both atoms back on their own sites, the supercell of 64 atoms relaxes to 35 meV per atom under the crystal, or 2.23 eV in all. There O has moved furthest, by 0.44 Å, and to within 0.1 Å the space group is Pbca. In a supercell of 64 atoms that repeats every 10.3 Å, the calculation gave 2.36 eV for the exchange of O–Sn (4.17 Å). The swap is set against the supercell relaxed without it, which lies 2.23 eV under the undistorted crystal. A lone swap's energy in this crystal may be very different, so nothing here counts as a value. A learned potential (PET-OMat) finds the crystal itself ready to distort, as DFT does, so DFT started from the undistorted crystal. Other minima weren't looked for, and one may be lower.", "The remaining notes are on the crystal's structure and ground state.", "The crystal's relaxation began in space group Cmc2_1 with 8 atoms in the primitive cell, and ended within 0.03 Å of the higher symmetry of space group Cmce.", "Another structure of this formula, a measured one (COD 1100021) in space group P4/nmm, lies 152 meV per atom below the crystal."]}, "run_times": {"this_property": ["The learned potential PET-OMat, relaxations of a supercell with an antisite pair, 2 runs (64 atoms): 52 s (6 defect positions) and 98 s (8 defect positions) on 16 vCPUs.", "r²SCAN+rVV10 relaxation in a fixed cell, 15 runs (64 atoms, 6 k-points): from 57 s (14 steps) to 4.2 min (40 steps) on 16 vCPUs (AMD EPYC), summing to 28 min.", "r²SCAN+rVV10 single point, 31 runs (64 atoms): from 31 s (6 k-points, spin-polarised) to 89 s (3×3×3 k-mesh) on 16 vCPUs, summing to 22 min.", "r²SCAN+rVV10 single point, 2 runs (8 atoms): 7 s (48 k-points) and 12 s (216 k-points) on 4 vCPUs (AMD EPYC).", "Together these used 14 vCPU-hours.", "Its runs, timed or not, include those on the perfect crystal."]}}